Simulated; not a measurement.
{"formula": "CsNa2CuBr4", "space_group": "Cmcm", "property": "band gap", "method": {"name": "HSE06, without phonons or spin–orbit coupling, but for the values that name the coupling", "program": "dft", "known_error": "In our tests on 80 compounds of Cu or Ag, HSE06 missed the measured gap by 0.35 eV on average, and was usually too narrow."}, "notes": ["The remaining notes are on the crystal's structure and ground state.", "r²SCAN binds monovalent Cu in halides too weakly against divalent Cu and the metal, by 0.3 to 0.5 eV for each Cu atom in our tests against measurement. So it makes the real CuCl, CuBr and CuI unstable, and halides with less Cu too stable."], "structure": {"cell": {"a": 4.242, "b": 14.854, "c": 14.719}, "sites": [["Cs", "4c", 0, 0.1076, 0.25], ["Na", "8f", 0, 0.372, 0.0515], ["Cu", "4c", 0, 0.8301, 0.25], ["Br", "4a", 0, 0, 0], ["Br", "4c", 0, 0.4176, 0.25], ["Br", "8f", 0, 0.2568, 0.6106]], "relaxed_in": "r²SCAN+rVV10", "starting_structure": "a calculated one from the Alexandria database"}, "values": {"band_gap_eV": 3.94, "gap_type": "direct", "valence_top_at": "Γ", "conduction_bottom_at": "Γ", "least_direct_gap_eV": 3.94, "band_gap_with_spin_orbit_eV": 3.92}, "ground_state": {"method": "r²SCAN+rVV10", "program": "dft", "energy_above_hull_meV_per_atom": 24, "band_gap_eV": 2.69, "magnetic_order": "none"}, "notes_on_the_results": {"notes": ["The gap with spin–orbit coupling is HSE06's, less the 0.02 eV that the coupling takes from the gap in r²SCAN on this structure."]}, "run_times": {"this_property": ["HSE06 single point with band energies (16 atoms, 24 k-points, bands at 3 k-points): 42 s on 16 vCPUs (Intel Xeon).", "r²SCAN single point, 2 runs (16 atoms): 13 s (24 k-points) and 24 s (80 k-points) on 4 vCPUs (Intel Xeon).", "r²SCAN single point with band energies (16 atoms, 24 k-points, bands at 60 k-points): 21 s on 16 vCPUs (Intel Xeon).", "r²SCAN single point with band energies (16 atoms, 24 k-points, bands at 5 k-points): 20 s on 4 vCPUs (Intel Xeon).", "r²SCAN+SOC single point with band energies (16 atoms, 24 k-points, with a search for the band edges over many further k-points): 9 s on 16 vCPUs (AMD EPYC).", "Together these used 23 vCPU-minutes.", "Of these, the runs added for a study of the band edges with spin–orbit coupling (methods run: r²SCAN, r²SCAN+SOC) used 12 vCPU-minutes.", "A calculation may also rest on runs that weren't added for it."]}}